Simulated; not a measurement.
{"stack_from_the_bottom_up": "Cu(111) | VSi2(0001)", "subject": "The electrical resistance and the adhesion of a clean, sharp join of two conductors, as at the floor of a via in a chip's wiring.", "series": ["Sharp joins with Cu(111) (what changes is the other conductor, and with it the match of the lattices)", "Sharp joins with VSi2(0001) (what changes is the other conductor, and with it the match of the lattices)"], "method": {"structure": "Plane-wave PAW r²SCAN in our DFT code, at 0 K, with a smooth cutoff centred on 450 eV and no spin–orbit coupling. The slab has 30 atoms and 17 Å², with vacuum beyond it and a dipole correction. Its crystals share one plane lattice, at which each bulk was relaxed along the normal. Each lead's outer planes keep that bulk's spacing, and the upper ones move as one block. The rest was relaxed with 48 k-points in the plane and 0.2 eV of Gaussian smearing, with spin. The candidate forms were ranked without spin, and only the lowest few were tried with it.", "search": "The learned potentials PET-MAD-XS and PET-MAD proposed forms, in 360 relaxations and short anneals. Those varied each crystal's translation and twin, and the number of each lead's atoms at its face (by whole formula units), which come from or go to its bulk. 2 of 2 independent searches ended within 0.01 J/m² of PET-MAD's lowest. r²SCAN relaxed 4 forms, and the lowest that kept both leads' crystals whole is given. The faces, their terminations and orientation, and the repeat were chosen, and not searched. The interfaces were kept sharp, so mixing and reaction weren't tried.", "resistance": "Landauer transmission at zero bias between two semi-infinite perfect crystals, from plane-wave PAW DFT in our DFT code, in r²SCAN, PBEsol and LAK (the meta-GGA of Lebeda, Aschebrock and Kümmel), all on one structure. The junction's potential comes from a slab of 72 atoms, with about 15 Å or more of each crystal, k-points that span 38 Å or more, a Gaussian smearing of 0.1 eV and no search for lower electronic states. Each crystal's potential comes from a bulk run of its own. The plane waves fade out smoothly around 450 eV in r²SCAN, 360 eV in PBEsol and 570 eV in LAK. The conductance per area, G, is averaged over the electrons' energies at 300 K, with the atoms at rest, and is summed over 290 inequivalent k-points in r²SCAN, on a fixed mesh of 24×24. With G₁ and G₂ the perfect crystals' ballistic conductances, the specific resistance is 1/G − (1/G₁ + 1/G₂)/2, a formula that takes the arriving electrons' directions to be randomised. 1 fΩ m² is 10⁻¹⁵ Ω m².", "adhesion": "The work of adhesion parts two materials. A bare lead is left with a perfect, pure face, for which any atoms come from or go to its bulk. Each half keeps the stack's plane lattice, and was shaken and relaxed by r²SCAN, with no search for reconstructions. The energies are single points with 96 k-points and 0.15 eV of smearing, extrapolated to none, each with a search for lower electronic states, which tries other magnetic orders in r²SCAN only. PBEsol and RPBE use r²SCAN's structures, scaled evenly to their own mean volume of the two leads."}, "checks_and_errors": {"resistance": "This method missed its lab check. On sharp joins of 27 pairs of elemental metals, the main method differed from the resistances measured in cold, mostly sputtered multilayers by a factor of 1.8 on average, with 16 too high, and several off by over threefold. A magnet counted by a quarter of the sum of its two spins' resistances. Without the 4 pairs that mix most in those samples the mean factor was 1.6. Where two pairs' measurements differ by over 75%, it ordered them rightly 83% of the time. Through a layer of h-BN it was many orders of magnitude under the one measurement, whose transferred sheet may not have been in clean contact. We found no usable measurement for a conducting liner, a residue or a compound's join. As a second code, SIESTA with TBtrans repeated 88 of our smaller junctions in PBEsol, on the same structures and by the same formula. Of those, 53 had a liner or residue, and 81 were drawn at random. It gave no result on 2 more. It hadn't finished 2 more. Our DFT code's whole resistance differed from SIESTA's by a median 1.9%, and by at most 17%.", "adhesion": "Works of adhesion missed our lab check, on 12 similar pairs, nearly all with Cu. Clean cells at 0 K differed from the measurements, most of which were made hot, by 99% of their size on average (10 too high).", "our_tests_of_these_stacks": "In 12 stacks, longer leads with refined k-points moved the resistance by under 4%, but by 9% through graphene. In eight, denser k-points moved the work by under 1%. Relaxing 4 Å more of each lead moved the work by up to 3%, and the resistance by up to 4% in six joins and by 5, 9 and 21% through three crystalline films. In 12 joins drawn at random, a search of twice the effort from another seed found a form over 0.01 J/m² lower once, by 0.02 J/m². Another orientation can change both values far more. ", "limits": "A real join is often rough, mixed or contaminated. A small repeat has no widely spaced misfit dislocations, and fixes the crystals' orientation and strain."}, "layers_in_r²SCAN": {"lower Cu": {"crystal": "fcc", "surface_cells": 3, "principal_strains_in_the_plane_percent": [1.7, 1.7], "strain_along_the_normal_percent": -1.2}, "upper VSi2": {"crystal": "C40", "surface_cells": 1, "principal_strains_in_the_plane_percent": [-1.7, -1.7], "strain_along_the_normal_percent": 0.6, "least_angle_between_its_closest_rows_and_those_of_the_crystal_below_deg": 0}, "atoms_added_to_the_lower_and_the_upper_lead's_perfect_face": [0, 0]}, "resistance": {"by_method": {"r²SCAN": {"specific_resistance_fOhm_m2": 3.02, "conductance_per_fOhm_m2": 0.2168, "perfect_crystal's_ballistic_conductance_per_fOhm_m2": {"lower Cu": 1.12, "upper VSi2": 0.436}, "percent_of_channels_reflected": {"lower Cu": 80.6, "upper VSi2": 50.2}, "percent_that_must_reflect_for_want_of_a_channel_at_the_same_wavevector_of_this_cell": {"lower Cu": 64.0, "upper VSi2": 8.0}, "change_in_the_resistance_on_every_other_k_point_percent": 0.6}, "PBEsol": {"specific_resistance_fOhm_m2": 3.02, "conductance_per_fOhm_m2": 0.2172, "perfect_crystal's_ballistic_conductance_per_fOhm_m2": {"lower Cu": 1.12, "upper VSi2": 0.438}, "percent_of_channels_reflected": {"lower Cu": 80.6, "upper VSi2": 50.4}, "percent_that_must_reflect_for_want_of_a_channel_at_the_same_wavevector_of_this_cell": {"lower Cu": 64.0, "upper VSi2": 8.0}, "change_in_the_resistance_on_every_other_k_point_percent": -2.6}, "LAK": {"specific_resistance_fOhm_m2": 2.98, "conductance_per_fOhm_m2": 0.2194, "perfect_crystal's_ballistic_conductance_per_fOhm_m2": {"lower Cu": 1.12, "upper VSi2": 0.441}, "percent_of_channels_reflected": {"lower Cu": 80.4, "upper VSi2": 50.3}, "percent_that_must_reflect_for_want_of_a_channel_at_the_same_wavevector_of_this_cell": {"lower Cu": 64.0, "upper VSi2": 8.0}, "change_in_the_resistance_on_every_other_k_point_percent": -0.8}}, "range_across_methods_as_percent_of_their_mean": 1.4, "what_it_adds_to_a_via_of_10_by_10_nm_in_r²SCAN_ohm": 30.2, "specific_resistance_if_the_join_scattered_every_electron_at_random_from_r²SCAN's_leads_fOhm_m2": 1.59, "spin": "These resistances are without spin. "}, "adhesion": {"lower Cu | upper VSi2": {"work_of_adhesion_J_m2": {"r²SCAN": 2.7, "PBEsol": 3.13, "RPBE": 2.16}, "work_functions_of_the_parted_faces_in_r²SCAN_eV": {"lower half": 4.77, "upper half": 4.02}}}, "other_low_forms": [{"r²SCAN_energy_over_the_given_form_J_m2": 0.01, "r²SCAN_specific_resistance_fOhm_m2": 3.07}], "bonds_and_charges_in_r²SCAN": {"lower Cu | upper VSi2": {"spacing_of_the_two_first_layers_A": 2.07, "their_ranges_of_heights_A": [0.03, 0.17], "pairs_of_the_two_materials": {"Cu-Si": {"shortest_A": 2.45, "within_2.92_A": {"per_nm2": 34.9, "mean_A": 2.5}}, "Cu-V": {"shortest_A": 2.62, "within_3.32_A": {"per_nm2": 17.5, "mean_A": 2.65}}}, "atoms_at_the_interface": {"lower Cu": {"Cu": {"atoms": 3, "mean_bader_charge_e": -0.08, "mean_hirshfeld_moment_muB": 0.04}}, "upper VSi2": {"V": {"atoms": 1, "mean_bader_charge_e": 0.86, "mean_hirshfeld_moment_muB": 0.69}, "Si": {"atoms": 2, "mean_bader_charge_e": -0.29, "mean_hirshfeld_moment_muB": 0.05}}}}, "the leads' deeper relaxed planes": {"lower Cu": {"Cu": {"atoms": 6, "mean_bader_charge_e": 0.0, "mean_hirshfeld_moment_muB": 0.0}}, "upper VSi2": {"V": {"atoms": 2, "mean_bader_charge_e": 0.86, "mean_hirshfeld_moment_muB": 0.12}, "Si": {"atoms": 4, "mean_bader_charge_e": -0.43, "mean_hirshfeld_moment_muB": 0.01}}}, "net_bader_charge_e_per_nm2": {"lower Cu": -1.5, "upper VSi2": 1.5}}, "notes": ["r²SCAN found moments of up to 1.5 μB in the stack and 1.5 μB in the upper half, counting the slab's far faces.", "PBEsol found moments of up to 0.9 μB in the stack and 0.9 μB in the upper half, counting the slab's far faces.", "RPBE found moments of up to 1.2 μB in the stack and 1.3 μB in the upper half, counting the slab's far faces."], "structure": {"about": "The relaxed slab. Its first 6 atoms and its next 6 are perfect crystal, which the lower and the upper lead continue.", "cell_A": [[4.4545, 0.0, 0.0], [-2.2273, 3.8577, 0.0], [0.0, 0.0, 32.0]], "atoms_A": [["Cu", -0.742, 1.286, 8.539], ["Cu", 1.485, 0.0, 8.539], ["Cu", 1.485, 2.572, 8.539], ["Cu", -1.485, 2.572, 6.5], ["Cu", 0.742, 1.286, 6.5], ["Cu", 2.97, 0.0, 6.5], ["V", -0.056, 0.108, 23.119], ["Si", 2.171, 1.367, 23.119], ["Si", -0.056, 2.707, 23.119], ["V", -1.17, 2.037, 25.24], ["Si", 1.081, 0.737, 25.24], ["Si", 1.034, 3.336, 25.24], ["Cu", -0.754, 1.308, 14.647], ["Cu", -0.734, 3.852, 14.662], ["Cu", 1.485, 2.559, 14.672], ["Cu", -1.482, 2.572, 12.602], ["Cu", 0.752, 1.293, 12.618], ["Cu", 2.97, -0.003, 12.62], ["Cu", 0.002, 0.002, 10.574], ["Cu", 0.005, 2.57, 10.569], ["Cu", 2.23, 1.283, 10.57], ["V", -0.035, 0.069, 16.845], ["Si", 2.203, 1.348, 16.674], ["Si", -0.028, 2.628, 16.672], ["V", -1.178, 2.041, 18.854], ["Si", 1.089, 0.746, 18.873], ["Si", 1.015, 3.335, 18.872], ["V", 1.058, 2.038, 20.998], ["Si", -1.153, 3.337, 20.989], ["Si", 3.268, 0.738, 20.992]]}, "run_times": ["r²SCAN relaxation of a bulk crystal, in our DFT code (1 atoms): 5 s on 8 vCPUs (AMD EPYC).", "r²SCAN relaxation of a bulk crystal, in our DFT code (9 atoms): 10 s on 16 vCPUs (AMD EPYC).", "r²SCAN relaxation of the bulk crystals on their common plane lattice, in our DFT code (9 atoms): 22 s on 16 vCPUs (AMD EPYC).", "search for the stack's forms with the learned potentials PET-MAD-XS and PET-MAD, 2 runs (30 atoms): 169 to 174 s each on 16 vCPUs (AMD EPYC).", "r²SCAN relaxation of the stack, in our DFT code, 6 runs (30 atoms): 67 to 710 s each on 16 vCPUs (AMD EPYC, Intel Xeon).", "r²SCAN single point, in our DFT code, 7 runs (15 to 30 atoms): 81 to 973 s each on 16 vCPUs (AMD EPYC, Intel Xeon).", "r²SCAN relaxation of one of the parted halves, in our DFT code, 3 runs (15 atoms): 19 to 36 s each on 16 vCPUs (AMD EPYC).", "PBEsol relaxation of a bulk crystal, in our DFT code (1 atoms): 5 s on 8 vCPUs (AMD EPYC).", "PBEsol relaxation of a bulk crystal, in our DFT code (9 atoms): 39 s on 16 vCPUs (Intel Xeon).", "PBEsol single point, in our DFT code, 3 runs (15 to 30 atoms): 22 to 390 s each on 16 vCPUs (AMD EPYC, Intel Xeon).", "RPBE relaxation of a bulk crystal, in our DFT code (1 atoms): 5 s on 8 vCPUs (AMD EPYC).", "RPBE relaxation of a bulk crystal, in our DFT code (9 atoms): 12 s on 16 vCPUs (AMD EPYC).", "RPBE single point, in our DFT code, 3 runs (15 to 30 atoms): 26 to 239 s each on 16 vCPUs (AMD EPYC, Intel Xeon).", "r²SCAN transmission in our DFT code, 2 runs (72 atoms): 551 to 1,138 s each on 16 vCPUs (Intel Xeon).", "PBEsol transmission in our DFT code (72 atoms): 928 s on 16 vCPUs (Intel Xeon).", "LAK transmission in our DFT code (72 atoms): 635 s on 16 vCPUs (Intel Xeon).", "r²SCAN transmission in our DFT code (72 atoms): 80 s on one H100."]}